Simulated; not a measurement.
{"formula": "Gd2SiBr2", "space_group": "P-3m1", "property": "orbital make-up of the electronic states", "method": {"name": "r²SCAN+rVV10, with Löwdin's projections of the states", "program": "our DFT code", "known_error": "In our tests on 61 crystals, our DFT code and VASP agreed within 0.05 eV on a centre and 1 point on a share nine times in ten, but another choice of orbitals often changes a share by 10 to 60% of itself, and typically moves a centre by 0.1 eV, or by 0.3 for an early metal's d and 0.7 for a metal's p."}, "notes": ["Our DFT code projects the states on free atoms' orbitals, made orthogonal by Löwdin's method, and our own script averages over energy, so counts and shares are approximate.", "A shell's centre is the mean energy of the middle 80% of its filled states, over all its element's atoms, and its marks are the means around their 10% and 90% points. Its count includes its share of the bonds, so a formally empty shell has one too.", "r²SCAN puts Gd's filled 4f states about 3 eV too high, and its empty ones too low.", "Energies are from the valence-band top, and states are counted down to −12 eV, or −17 for Gd 5d, Si 3p and Br 4p. A shell may have gaps between its marks, so its centre is a mean and needn't be a level. Weight in a distant band can pull a mark far out, and the centre too.", "The shares of the highest filled and the lowest empty state are means over any states that are degenerate with them. Those within 0.3 eV can differ, since a flatter band nearby can outweigh that state.", "The rest of the states lies in shells that aren't named, such as most elements' outer s, or in no orbital, as between the atoms. Most metals' empty p shells aren't projected on, so their neighbours' counts and shares take in part of that weight.", "The d shell of Gd is wide enough to take in part of the neighbours' states, so its weight in the filled states can be too high.", "These states are calculated without spin–orbit coupling, which would split Br 4p and Gd 4f.", "The remaining notes are on the crystal's structure and ground state.", "r²SCAN+rVV10 can choose the wrong magnetic order, or give one to a crystal that really has none."], "caution": "The crystal's structure or ground state is in some doubt; see the notes after the results.", "structure": {"cell": {"a": 4.147, "c": 9.848}, "sites": [["Gd", "2d", "1/3", "2/3", 0.1642], ["Si", "1a", 0, 0, 0], ["Br", "2d", "1/3", "2/3", 0.6574]], "relaxed_in": "r²SCAN+rVV10", "starting_structure": "a calculated one from the Alexandria database"}, "values": {"filled_shells": {"Gd 5d": {"electrons_per_atom": 1.9, "centre_eV": null, "lower_mark_eV": null, "upper_mark_eV": -0.5}, "Gd 4f": {"electrons_per_atom": 7.1, "centre_eV": -5.25, "lower_mark_eV": -5.3, "upper_mark_eV": -5.1}, "Si 3p": {"electrons_per_atom": 3.2, "centre_eV": -1.12, "lower_mark_eV": -2.3, "upper_mark_eV": -0.4}, "Br 4p": {"electrons_per_atom": 5.3, "centre_eV": -4.23, "lower_mark_eV": -5.0, "upper_mark_eV": -3.5}}, "shares_within_0.3_eV_of_the_valence_band_top_percent": {"Si 3p": 47, "Gd 5d": 41, "Br 4p": 5, "Gd 4f": 5, "the rest": 2}, "shares_within_0.3_eV_of_the_conduction_band_bottom_percent": {"Gd 5d": 85, "Br 4p": 5, "Si 3p": 4, "Gd 4f": 3, "the rest": 3}, "shares_of_the_highest_filled_state_percent": {"Si 3p": 46, "Gd 5d": 36, "Br 4p": 10, "Gd 4f": 7, "the rest": 1}, "shares_of_the_lowest_empty_state_percent": {"Gd 5d": 87, "Si 3p": 4, "Br 4p": 4, "Gd 4f": 2, "the rest": 3}}, "ground_state": {"method": "r²SCAN+rVV10", "program": "our DFT code", "energy_above_hull_meV_per_atom": 0, "magnetic_order": "antiferromagnetic"}, "notes_on_the_results": {"notes": ["Part of Gd 5d lies far down, among the s bands, which pull its lower mark down to −8.3 eV, and can pull its centre too, which comes out at −2.68 eV, so neither is given as a value.", "The remaining notes are on the crystal's structure and ground state.", "In r²SCAN+rVV10, a gap as narrow as this crystal's is often half the real one, or less."]}, "run_times": {"this_property": ["Our DFT code, r²SCAN+rVV10 single point with density of states (10 atoms, 84 k-points, 672-point k-mesh for the density of states, spin-polarised): 58 s on 16 vCPUs (Intel Xeon)."]}}